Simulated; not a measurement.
{"formula": "La4Mg3Ni2", "space_group": "P2/m", "property": "optical response and colour of a metal", "method": {"name": "r²SCAN", "program": "dft", "known_error": "In our tests on 21 metals, its reflectance near 633 nm missed the measured one by 4 percentage points in the median, but by 19 to 28 in copper, TiN and AuAl₂, and in an earlier test by 38 in VN."}, "notes": ["The spectrum is that of independent particles, without local fields or spin–orbit coupling. The free electrons' damping isn't calculated, but taken as 0.1 eV. The transitions between bands are smeared by 0.1 eV, and their lifetimes, which would smooth peaks and dips, are left out.", "A reflectance is a flat surface's at normal incidence, and the colour is that of its mirror reflection in daylight. They and ε are means over polarisations. The film is free-standing and has that mean ε, and the sunlight is AM1.5G. The sphere is far smaller than the wavelength, and a value for a range is a mean over photon energy. The dip is the lowest clear local minimum from 390 to 750 nm, and its place is only rough.", "r²SCAN misplaces the f levels of La, so the transitions from or to them are unreliable.", "The lowest plasmon is taken as the first energy at which ε₁ rises through zero with an ε₂ under 2, or under 5 if that zero is sharp. The strongest peak of energy loss can lie far higher. Over 8 eV ε₁ often grazes zero, so the plasmon can be many eV wide, and another zero could have counted. Its energy hasn't been tested against measurement."], "values": {"unscreened_plasma_energy_of_free_electrons_eV": 2.76, "least_unscreened_plasma_energy_over_polarisations_eV": 2.61, "polarisation_of_plasmon_and_onset": "in the direction in which the crystal conducts best", "lowest_plasmon_eV": 11.25, "interband_onset_eV": null, "reflectance_percent": {"450 nm": 52, "550 nm": 60, "633 nm": 58, "650 nm": 58}, "permittivity_at_633_nm": {"ε1": -5.2, "ε2": 19}, "dip_in_reflectance": {"wavelength_nm": 400, "reflectance_percent": 47}, "interband_ε2": {"0.5 eV": 68, "0.75 eV": 53, "1 eV": 39, "1.25 eV": 27, "1.5 eV": 21, "2 eV": 18, "3 eV": 9.2, "5 eV": 4.9}, "plasmonic_quality_−ε1/ε2_at_633_nm": 0.28, "colour_CIELAB": {"L*": 81, "a*": -3, "b*": 6, "C*": 7}, "sunlight_absorbed_by_an_opaque_piece_percent": 39, "daylight_through_a_10_nm_film_percent": 27, "width_of_hyperbolic_range_eV": 0.0, "absorption_of_a_small_sphere_in_water_um2_per_um3": {"400 to 700 nm": 22, "700 to 1350 nm": 5.6}, "mean_interband_ε2_from_800_to_2500_nm": 40}, "structure": {"cell": {"a": 7.934, "b": 3.788, "c": 8.626, "beta": 109.94}, "sites": [["La", "2m", 0.0948, 0, 0.7182], ["La", "2m", 0.3976, 0, 0.1775], ["Mg", "1b", 0, 0.5, 0], ["Mg", "2n", 0.2985, 0.5, 0.4913], ["Ni", "2n", 0.3389, 0.5, 0.901]], "relaxed_in": "r²SCAN", "starting_structure": "a calculated one, made by putting other elements into a structure from the Materials Project or the Crystallography Open Database and relaxing it with the learned potential PET-OMat"}, "ground_state": {"method": "r²SCAN", "program": "dft", "energy_above_hull_meV_per_atom": 0, "magnetic_order": "none"}, "notes_on_the_results": {"notes": ["The free electrons' plasma energy is 2.76 eV (2.9 along b, 2.7 at 33° from a and 2.6 at 53° from c). The plasmon is given for light polarised in the direction in which the crystal conducts best. With the transitions between bands, the lowest plasmon lies at 11.25 eV, where that polarisation's ε₁ rises through zero and ε₂, with the free electrons' part, is 0.38.", "For light polarised in the direction in which the crystal conducts best, the ε₂ of the transitions between bands is already over 1 at 0.3 eV, the lowest energy that is looked at, so no onset is given. A clear window, in which it stays under 1 just above the plasmon, is looked for only where the plasmon lies under 5 eV.", "At 633 nm, depending on the polarisation, the reflectance runs from 55 to 61%, a contrast of 6 points.", "The absorption of a small sphere of it in water has no strong, clear peak between 0.5 and 5 eV, but rises to 95 μm² per μm³ by 5 eV. The sphere's plasmon needs ε₁ near −3.5 and a small ε₂."]}, "run_times": {"this_property": ["r²SCAN single point with independent-particle optics (9 atoms, 240 k-points, 125 empty bands): 90 min on 4 vCPUs (AMD EPYC)."]}}